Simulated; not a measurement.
{"formula": "Sr3Zr2O7", "space_group": "I4/mmm", "property": "point defect", "of": {"defect": "Zr vacancy"}, "method": {"name": "r²SCAN supercell at one k-point, searched from several starting structures in PBEsol, corrected for its size, and set against HSE06's band edges", "program": "VASP 6.6.1, with our DFT code for the band edges and the permittivity, and pydefect 0.10.1 for the correction"}, "notes": ["Charges from +2 to −4 were calculated, in a supercell of 108 atoms whose images lie 12.4 Å apart. There, at one mean-value k-point, away from Γ, VASP relaxed 15 defect structures with PBEsol, and then, with r²SCAN, the best at each charge that the defect held. A relaxation stops, often at its first step in the second functional, once it is predicted to gain under 4 meV more in the first or 8 meV in the second, and that gain is counted. One that runs out of steps may have up to 50 meV left. The size correction (after Kumagai and Oba) uses a static permittivity taken as 25 to over 200 by axis. In our DFT code's perturbation theory with r²SCAN a polar vibration is imaginary, at 32i cm⁻¹, so the crystal has no static permittivity of its own, and that vibration is taken as real and very soft.", "The remaining notes are on the crystal's structure and ground state.", "The gap in r²SCAN is typically 20 to 30% too narrow, by our tests."], "caution": "Some of these results are doubtful; see the notes after them.", "values": {"stable_charges": null, "transition_levels": null, "formation_energy_with_fermi_level_at_valence_band_top_eV": null, "formation_energy_with_fermi_level_in_mid_gap_eV": null}, "structure": {"cell": {"a": 4.138, "c": 20.958}, "sites": [["Sr", "2a", 0, 0, 0], ["Sr", "4e", 0, 0, 0.1863], ["Zr", "4e", 0, 0, 0.3999], ["O", "2b", 0, 0, 0.5], ["O", "4e", 0, 0, 0.3007], ["O", "8g", 0, 0.5, 0.0982]], "relaxed_in": "r²SCAN", "starting_structure": "a calculated one from the Materials Project"}, "ground_state": {"method": "r²SCAN", "program": "our DFT code", "energy_above_hull_meV_per_atom": 37, "magnetic_order": "none"}, "notes_on_the_results": {"notes": ["By its imaginary polar vibration the perfect crystal would distort at 0 K, and these numbers are for the undistorted form.", "The band edges are HSE06's, by our DFT code, 4.7 eV apart. Aligned by the mean electrostatic potential, HSE06's valence-band top lies 0.70 eV below r²SCAN's, and its conduction-band bottom 0.28 eV above r²SCAN's, whose gap is 3.77 eV with the supercell's settings. Unless it is said below, a deep level stays put while those edges move, so its depth changes by that edge's shift.", "The defect's levels aren't settled, since at a charge of −2 and −4 the whole cell rearranged. Started from the same rearrangement, the perfect supercell falls by 1.83 eV in PBEsol, so at the search's rough settings the crystal itself isn't stable.", "These further numbers aren't settled. States at a charge of −2 and −4 aren't counted, since the whole cell rearranged. If they are counted, then by r²SCAN's own states, at −2 and −4, (−2/−4) lies 1.19 eV above the valence-band top. A rearranged cell's energy may include the 1.83 eV that the perfect supercell gains too. The formation energy in mid-gap is then −0.66 eV, under the conditions of growth that favour the defect most.", "The remaining notes are on the crystal's structure and ground state.", "Another structure of this formula, one built by analogy in space group Ccce, lies 21 meV per atom below the crystal."], "on_the_method": {"known_error": "This sort of defect wasn't checked systematically, but donors' levels deeper than 0.1 eV were 0.4 eV from measured ones on average, and anion vacancies' 0.6 eV; formation energies were 0.5 eV off for Schottky and Frenkel pairs, nearly all in halides, and a like calculation of neutral oxygen vacancies was 0.8 eV off."}}, "run_times": {"this_property": ["Our DFT code, r²SCAN single point (12 atoms, 64 k-points): 6 s on 4 vCPUs (AMD EPYC).", "Our DFT code, HSE06 single point with band energies (12 atoms, 49 k-points, bands at 2 k-points): 39 s on 16 vCPUs (AMD EPYC).", "Our DFT code, r²SCAN single point with band energies (12 atoms, 147 k-points, bands at 4 k-points): 7 s on 4 vCPUs (AMD EPYC).", "Our DFT code, r²SCAN DFPT Γ-point phonons, permittivity and Born charges with their ground state (12 atoms, 64 k-points, further k-points of its own for the field's response): 23 s on 16 vCPUs (AMD EPYC).", "pydefect, finite-size charge corrections, 16 runs: 3 to 4 s each on 4 vCPUs, summing to 54 s.", "Its runs, timed or not, include those on the perfect crystal, and any on an element, but not those behind its hull of competing phases."]}}